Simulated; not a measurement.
{"formula": "CsFe2P5O16", "space_group": "Pc", "property": "orbital make-up of the electronic states", "method": {"name": "r²SCAN+U (U = 2.5 eV on Fe), with Löwdin's projections of the states", "program": "our DFT code", "known_error": "In our tests on eleven compounds of Cr to Ni, VASP's U, which acts on other orbitals than our DFT code's, gave the d states 1 to 9 points more of the valence edge, in one made the lowest empty state another band's, and moved the d states' centre up by up to 0.4 eV and the anion's p down by up to 0.6 in the five where those were compared, while another choice of orbitals often changes a share by 10 to 60% of itself."}, "notes": ["Our DFT code projects the states on free atoms' orbitals, made orthogonal by Löwdin's method, and our own script averages over energy, so counts and shares are approximate.", "A shell's centre is the mean energy of the middle 80% of its filled states, over all its element's atoms, and its marks are the means around their 10% and 90% points. Its count includes its share of the bonds, so a formally empty shell has one too.", "What a shell has below the lowest energy that is counted, as in the 2s bands of N, O and F, is left out, so its count can be short.", "Energies are from the valence-band top, and states are counted down to −12 eV, or −17 for Cs 5p. A shell may have gaps between its marks, so its centre is a mean and needn't be a level. Weight in a distant band can pull a mark far out, and the centre too.", "The U lowers the filled states of the shell that it acts on and raises the empty ones, so these figures depend on its size.", "The shares of the highest filled and the lowest empty state are means over any states that are degenerate with them. Those within 0.3 eV can differ, since a flatter band nearby can outweigh that state.", "The rest of the states lies in shells that aren't named, such as most elements' outer s, or in no orbital, as between the atoms. Most metals' empty p shells aren't projected on, so their neighbours' counts and shares take in part of that weight.", "The empty d shell of Cs isn't projected on, so the other atoms' shares take in part of that weight.", "These states are calculated without spin–orbit coupling, which would split Cs 5p.", "The remaining notes are on the crystal's structure and ground state.", "In our tests on oxides, the gap in r²SCAN with a U missed measured ones by 0.5 eV on average, and was about as often too wide as too narrow.", "r²SCAN+U can choose the wrong magnetic order, or give one to a crystal that really has none."], "values": {"filled_shells": {"Cs 5p": {"electrons_per_atom": 6.0, "centre_eV": -5.5, "lower_mark_eV": -5.8, "upper_mark_eV": -4.7}, "Fe 3d": {"electrons_per_atom": 5.6, "centre_eV": -5.63, "lower_mark_eV": -7.5, "upper_mark_eV": -1.8}, "P 3p": {"electrons_per_atom": 1.1, "centre_eV": -5.61, "lower_mark_eV": -9.5, "upper_mark_eV": -2.1}, "O 2p": {"electrons_per_atom": 5.0, "centre_eV": -3.01, "lower_mark_eV": -7.2, "upper_mark_eV": -0.7}}, "shares_within_0.3_eV_of_the_valence_band_top_percent": {"O 2p": 91, "Fe 3d": 6, "the rest": 2}, "shares_within_0.3_eV_of_the_conduction_band_bottom_percent": {"Fe 3d": 90, "O 2p": 8, "P 3p": 1, "the rest": 1}, "shares_of_the_highest_filled_state_percent": {"O 2p": 94, "Fe 3d": 4, "the rest": 1}, "shares_of_the_lowest_empty_state_percent": {"Fe 3d": 91, "O 2p": 6, "P 3p": 1, "the rest": 1}}, "structure": {"cell": {"a": 7.554, "b": 9.416, "c": 10.333, "beta": 112.08}, "sites": [["Cs", "2a", -0.0084, 0.1975, -0.0045], ["Fe", "2a", 0.0561, 0.3694, 0.5995], ["Fe", "2a", 0.6128, 0.1407, 0.2069], ["P", "2a", 0.3734, 0.14, 0.6115], ["P", "2a", 0.4198, 0.2962, 0.8662], ["P", "2a", 0.4727, 0.4581, 0.2278], ["P", "2a", 0.7065, 0.1268, 0.5404], ["P", "2a", 0.8663, 0.4171, 0.2661], ["O", "2a", 0.1776, 0.2009, 0.5453], ["O", "2a", 0.2061, 0.3, 0.8038], ["O", "2a", 0.3029, 0.4807, 0.6142], ["O", "2a", 0.3783, 0.0178, 0.1357], ["O", "2a", 0.471, 0.3028, 0.2586], ["O", "2a", 0.4929, 0.2148, 0.7586], ["O", "2a", 0.4933, 0.1815, 0.5218], ["O", "2a", 0.5056, 0.4524, 0.8684], ["O", "2a", 0.5157, 0.2331, 0.0063], ["O", "2a", 0.6584, 0.4939, 0.1971], ["O", "2a", 0.6886, 0.0679, 0.3994], ["O", "2a", 0.7564, 0.0116, 0.6515], ["O", "2a", 0.8375, 0.2581, 0.2488], ["O", "2a", 0.8334, 0.2555, 0.5871], ["O", "2a", 0.9446, 0.4632, 0.4172], ["O", "2a", 0.9776, 0.4682, 0.1813]], "relaxed_in": "r²SCAN+U (U = 2.5 eV on Fe)", "starting_structure": "a calculated one from the Materials Project"}, "ground_state": {"method": "r²SCAN+U", "program": "our DFT code", "energy_above_hull_meV_per_atom": 0, "magnetic_order": "antiferromagnetic"}, "notes_on_the_results": {"notes": ["The highest energy at which Cs 5p holds most of the states is −5.48 eV, with no empty range between that and the next filled states."]}, "run_times": {"this_property": ["Our DFT code, r²SCAN+U single point with density of states (48 atoms, 36 k-points, 288-point k-mesh for the density of states, spin-polarised): 15 min on 16 vCPUs (AMD EPYC)."]}}